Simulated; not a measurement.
{"formula": "La4Rh2Ag", "space_group": "Cc", "property": "electric field gradients and quadrupole couplings", "method": {"name": "r²SCAN", "program": "dft", "known_error": "In our tests on 74 crystals, 83 quadrupole couplings of various elements lay typically 10% from the measured ones, and within 25% four times in five, though small ones can be far off."}, "notes": ["The gradients are for atoms at rest. Vzz is the tensor's principal value of largest size. A coupling is the size of eQVzz/h, for the isotope's tabulated quadrupole moment Q (Stone, IAEA, INDC(NDS)-0833, 2021). A site's number counts its element's sites in the structure's order."], "caution": "Some of these results are doubtful; see the notes after them.", "structure": {"cell": {"a": 8.772, "b": 14.867, "c": 7.339, "beta": 126.68}, "sites": [["La", "4a", 0, 0.0201, 0], ["La", "4a", 0.0147, 0.4335, 0.3707], ["La", "4a", 0.079, 0.2237, 0.666], ["La", "4a", 0.2679, 0.2153, 0.3372], ["Rh", "4a", 0.3081, 0.0954, 0.033], ["Rh", "4a", 0.4049, 0.3394, 0.7225], ["Ag", "4a", 0.174, 0.3792, 0.0011]], "relaxed_in": "r²SCAN", "starting_structure": "a calculated one from the Alexandria database"}, "values": {"sites": {"La1": {"Vzz_1e21_V_per_m2": 5.56, "asymmetry": 0.18, "Vzz_axis": "towards a neighbouring Rh", "isotope": "139La", "quadrupole_coupling_size_MHz": 27.7, "highest_NQR_line_MHz": 5.92}, "La2": {"Vzz_1e21_V_per_m2": -6.82, "asymmetry": 0.41, "Vzz_axis": "at 89° to its shortest bond (to Rh)", "isotope": "139La", "quadrupole_coupling_size_MHz": 34.0, "highest_NQR_line_MHz": 7.15}, "La3": {"Vzz_1e21_V_per_m2": -5.03, "asymmetry": 0.78, "Vzz_axis": "at 66° to its shortest bond (to Rh)", "isotope": "139La", "quadrupole_coupling_size_MHz": 25.1, "highest_NQR_line_MHz": 5.02}, "La4": {"Vzz_1e21_V_per_m2": -7.25, "asymmetry": 0.54, "Vzz_axis": "at 73° to its shortest bond (to Rh)", "isotope": "139La", "quadrupole_coupling_size_MHz": 36.1, "highest_NQR_line_MHz": 7.5}, "Rh1": {"Vzz_1e21_V_per_m2": 13.5, "asymmetry": 0.79}, "Rh2": {"Vzz_1e21_V_per_m2": 5.74, "asymmetry": 0.79}, "Ag": {"Vzz_1e21_V_per_m2": 9.69, "asymmetry": 0.52}}}, "ground_state": {"method": "r²SCAN", "program": "dft", "energy_above_hull_meV_per_atom": 27, "magnetic_order": "none"}, "notes_on_the_results": {"notes": ["At Rh1, Rh2 and Ag, a coarser mesh of k-points may change the gradient by up to a quarter, or by 0.04 × 10²¹ V/m² where it is small."]}, "run_times": {"this_property": ["r²SCAN single point with electric field gradients, 2 runs (14 atoms): 32 s (245 k-points) and 57 s (540 k-points) on 16 vCPUs (AMD EPYC)."]}}